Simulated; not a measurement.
{"material": "amorphous Ta₁O₂.₁₄N₀.₂₄ on monolayer MoS₂", "family": "amorphous insulators on monolayer channels", "design": {"channel": "MoS2", "host": "Ta", "guest": null, "share": 0.3, "nitrogen": 0.1}, "what": "one periodic stack of amorphous Ta₁O₂.₁₄N₀.₂₄ and monolayer MoS₂, with two interfaces", "formula": "Mo12Ta32H8N8O72S24", "method": "A stack is periodic, with one perfect trigonal prismatic sheet of 12 formula units between the two faces of a film of the insulator. The film was melted and quenched alone by the learned potential PET-MAD, with every mass set to 25 u, and four hydrogens on each face, which extra anions balance (two H₂O in an oxide). Restraints kept it within 21 Å, the anions apart, and each hydrogen on an anion near its face. That potential, with D3's dispersion, laid the sheet on the film and set the stack's height. Then r²SCAN+rVV10 relaxed its atoms for up to about eight steps at Γ, and r²SCAN at one other k-point lined up the sheet and the film's middle by the potentials at their atoms. The insulator's edges are medians over 6 cells of the glass alone, which PET-MAD quenched and r²SCAN relaxed. They are from PBE0 with 1/ε∞ of exact exchange, in one snapshot of PET-MAD's zero-point and 300 K vibrations. The sheet is cut from the 2H crystal, as r²SCAN+rVV10 relaxes that. Its edges are the free sheet's in HSE06, each moved as spin–orbit coupling moves r²SCAN's. The code is our DFT code, but for the crystal, the spin–orbit shifts and the glass's ε∞, which are VASP's.", "check_against_measurements": {"summary": "This method failed its check, against 20 barriers for holes by photoemission on MoS₂ and WS₂ of one or more layers. A change of insulator was 1.31 eV off (root mean square), where 0.5 was allowed and predicting no change gives 1.28. The values were 1.0 eV off, and the worst, one each of TiO₂ and ZnO, 2.5 eV. Three changes of channel on silica were 0.95 eV off, against 0.57. Six conduction edges by internal photoemission were from 0.4 eV too low to 1.4 eV too high. These figures are from before hydrogen was tethered to the anions in the melt. The channel's gap, which the barrier for electrons subtracts, is unchecked, as are the density, the permittivity and the bonds.", "properties": {}}, "caveats": ["The barriers rest on the dipoles of the film's faces, which the potential and the assumed amount of hydrogen set, and the standard errors leave that out. The potential feels no long-range field, and nothing keeps a film unpolarised. So a stack's barriers are for the film's middle, between faces whose own can differ by 2 eV. An insulator that is grown on a sheet may meet it quite differently, and its screening of the sheet's gap isn't included.", "A stack has a gap if r²SCAN gives it over 0.3 eV at its one k-point. The others are averaged in, and the mean is unsound if they are the majority.", "By our own rule, a cell is partly crystallised if its cations' strongest Bragg peak is over half a perfect crystal's. Glassy ones have 0.15 to 0.4 of it, and some lie between.", "The hybrid's gaps of these glasses can miss those of real films by about 2 eV either way. Silica's is 9.9 eV against a measured 8.9 (Afanas'ev and Stesmans, 2000).", "The quick quench leaves defects in some films, such as molecules of water, or silicon with under four anions."], "this_stack": {"electron_barrier_ev": 1.179, "hole_barrier_ev": 1.51, "r2scan_gap_at_one_k_point_ev": 2.133}, "mean_of_all_stacks": {"electron_barrier_ev": 0.907, "hole_barrier_ev": 1.786, "percent_with_a_gap": 100.0}, "partly_crystallised": false, "strongest_bragg_peak_of_the_cations": 0.311, "closest_pair_across_without_hydrogen": {"atoms": "S–O", "angstrom": 2.94}, "hydrogens_on_no_anion": 0, "oxygens_with_two_or_more_hydrogens": 1, "quench_ps": 13.8, "structure_from_learned_potential": {"lattice_angstrom": [[11.0, 0.0, 0.0], [-5.5, 9.526, 0.0], [0.0, 0.0, 26.004]], "sites_fractional": [["Mo", 0.1703, 0.6702, 0.0638], ["S", 0.8372, 0.3372, 0.0039], ["S", 0.8382, 0.3386, 0.1235], ["Mo", 0.3387, 0.005, 0.0634], ["S", 0.0042, 0.6704, 0.0036], ["S", 0.003, 0.67, 0.1229], ["Mo", 0.171, 0.1733, 0.063], ["S", 0.837, 0.8377, 0.0041], ["S", 0.839, 0.8389, 0.1236], ["Mo", 0.3363, 0.5035, 0.0645], ["S", 0.0038, 0.1718, 0.0035], ["S", 0.0054, 0.1726, 0.1234], ["Mo", 0.5042, 0.8386, 0.0648], ["S", 0.1711, 0.5041, 0.0042], ["S", 0.1697, 0.504, 0.124], ["Mo", 0.5041, 0.3383, 0.0638], ["S", 0.1715, 0.0051, 0.0037], ["S", 0.1722, 0.0076, 0.1217], ["Mo", 0.6717, 0.6709, 0.0645], ["S", 0.3381, 0.3396, 0.0039], ["S", 0.3365, 0.3372, 0.1235], ["Mo", 0.8385, 0.0055, 0.0639], ["S", 0.5043, 0.6717, 0.0062], ["S", 0.5042, 0.671, 0.1242], ["Mo", 0.6715, 0.172, 0.0641], ["S", 0.3383, 0.8374, 0.0043], ["S", 0.3362, 0.8381, 0.1239], ["Mo", 0.8371, 0.5036, 0.0634], ["S", 0.5055, 0.1721, 0.004], ["S", 0.5043, 0.1717, 0.1235], ["Mo", 0.004, 0.8372, 0.0633], ["S", 0.6708, 0.5052, 0.004], ["S", 0.6715, 0.5041, 0.1237], ["Mo", 0.004, 0.3377, 0.0637], ["S", 0.6705, 0.0045, 0.0047], ["S", 0.6721, 0.006, 0.1242], ["O", 0.4156, 0.2247, 0.3201], ["O", 0.4059, 0.2325, 0.5447], ["O", 0.7144, 0.3428, 0.2561], ["O", 0.7684, 0.6381, 0.3743], ["O", 0.97, 0.9431, 0.6364], ["O", 0.0682, 0.1554, 0.4711], ["Ta", 0.1736, 0.4208, 0.7656], ["N", 0.7386, 0.3685, 0.819], ["O", 0.1335, 0.3969, 0.6899], ["O", 0.6918, 0.185, 0.4836], ["O", 0.5472, 0.7101, 0.7804], ["O", 0.4758, 0.7181, 0.5241], ["N", 0.8706, 0.4827, 0.5174], ["Ta", 0.4688, 0.7651, 0.7215], ["O", 0.1793, 0.7065, 0.5086], ["O", 0.474, 0.6514, 0.6681], ["O", 0.9473, 0.2636, 0.2599], ["O", 0.8434, 0.8909, 0.3231], ["Ta", 0.9209, 0.5929, 0.3657], ["O", 0.3978, 0.819, 0.3154], ["O", 0.6672, 0.6694, 0.5664], ["O", 0.2924, 0.6133, 0.7451], ["Ta", 0.7054, 0.3616, 0.4711], ["O", 0.2066, 0.3075, 0.2799], ["Ta", 0.8588, 0.4494, 0.7597], ["O", 0.9668, 0.3594, 0.5902], ["O", 0.9485, 0.0042, 0.239], ["Ta", 0.5647, 0.9569, 0.3471], ["Ta", 0.65, 0.3478, 0.6606], ["O", 0.3604, 0.4356, 0.4752], ["Ta", 0.4335, 0.0167, 0.6372], ["O", 0.9986, 0.7186, 0.5846], ["Ta", 0.391, 0.3693, 0.2934], ["Ta", 0.3436, 0.2751, 0.5995], ["O", 0.2873, 0.0818, 0.6329], ["Ta", 0.5777, 0.5723, 0.632], ["Ta", 0.3867, 0.1597, 0.3913], ["Ta", 0.1857, 0.3322, 0.442], ["Ta", 0.9376, 0.9653, 0.4938], ["O", 0.5157, 0.0861, 0.3668], ["O", 0.6113, 0.68, 0.4459], ["O", 0.3877, 0.8827, 0.6954], ["Ta", 0.0715, 0.8401, 0.742], ["O", 0.2774, 0.8883, 0.5891], ["Ta", 0.0762, 0.381, 0.3128], ["N", 0.48, 0.3727, 0.6566], ["Ta", 0.2497, 0.7996, 0.443], ["O", 0.8202, 0.3568, 0.6949], ["O", 0.2227, 0.0411, 0.7414], ["O", 0.2675, 0.4791, 0.8326], ["N", 0.3328, 0.7158, 0.4087], ["O", 0.697, 0.0333, 0.2932], ["O", 0.0597, 0.6941, 0.4129], ["Ta", 0.8334, 0.9146, 0.6891], ["O", 0.2637, 0.2292, 0.3997], ["Ta", 0.3558, 0.775, 0.5567], ["O", 0.6627, 0.906, 0.7078], ["O", 0.5025, 0.9065, 0.6024], ["O", 0.5759, 0.4846, 0.8528], ["O", 0.7543, 0.6822, 0.2354], ["O", 0.2277, 0.5999, 0.5832], ["O", 0.6638, 0.4296, 0.736], ["O", 0.5183, 0.2735, 0.4386], ["O", 0.0998, 0.8141, 0.6762], ["O", 0.9896, 0.1901, 0.3471], ["O", 0.5732, 0.7615, 0.3449], ["O", 0.1499, 0.2396, 0.6024], ["O", 0.1343, 0.2342, 0.7679], ["O", 0.9415, 0.6437, 0.7615], ["O", 0.8954, 0.9106, 0.4234], ["O", 0.0637, 0.8416, 0.2202], ["O", 0.5066, 0.6846, 0.8874], ["Ta", 0.0561, 0.5001, 0.5351], ["O", 0.4368, 0.5046, 0.3426], ["O", 0.5044, 0.4573, 0.2364], ["N", 0.0928, 0.4128, 0.4838], ["O", 0.7954, 0.4291, 0.4103], ["N", 0.7816, 0.9782, 0.5156], ["Ta", 0.9118, 0.8143, 0.263], ["O", 0.4278, 0.9085, 0.4924], ["Ta", 0.3647, 0.6413, 0.3464], ["O", 0.1893, 0.436, 0.3791], ["O", 0.005, 0.4145, 0.7817], ["O", 0.425, 0.4784, 0.5773], ["Ta", 0.6393, 0.992, 0.4797], ["O", 0.0871, 0.9867, 0.5432], ["O", 0.2738, 0.9735, 0.4172], ["Ta", 0.553, 0.3611, 0.7974], ["O", 0.4946, 0.138, 0.7041], ["O", 0.6425, 0.4852, 0.5033], ["Ta", 0.8871, 0.0805, 0.2903], ["O", 0.8909, 0.1128, 0.668], ["Ta", 0.7312, 0.7834, 0.3883], ["O", 0.5907, 0.1888, 0.6146], ["O", 0.8778, 0.7654, 0.5045], ["O", 0.2165, 0.8381, 0.7823], ["O", 0.9681, 0.4663, 0.3328], ["O", 0.2322, 0.5575, 0.2915], ["Ta", 0.105, 0.9105, 0.6047], ["N", 0.7333, 0.5081, 0.6189], ["Ta", 0.3787, 0.0161, 0.7594], ["N", 0.6627, 0.9549, 0.4115], ["O", 0.4238, 0.4179, 0.7748], ["O", 0.4446, 0.1639, 0.8091], ["Ta", 0.8221, 0.6139, 0.5511], ["O", 0.932, 0.9024, 0.7458], ["Ta", 0.0274, 0.2771, 0.6385], ["Ta", 0.5256, 0.5798, 0.5068], ["O", 0.4916, 0.9247, 0.7829], ["O", 0.9717, 0.7192, 0.3108], ["Ta", 0.4653, 0.5694, 0.8293], ["O", 0.7342, 0.7258, 0.6697], ["H", 0.6005, 0.5431, 0.2344], ["H", 0.1188, 0.924, 0.1996], ["H", 0.7839, 0.3157, 0.2497], ["H", 0.6982, 0.3725, 0.2232], ["H", 0.5119, 0.6913, 0.9245], ["H", 0.7685, 0.3553, 0.8544], ["H", 0.1742, 0.1755, 0.7586], ["H", 0.5166, 0.9119, 0.8171]]}, "structure_after_r2scan": {"lattice_angstrom": [[11.0, 0.0, 0.0], [-5.5, 9.526, 0.0], [0.0, 0.0, 26.004]], "sites_fractional": [["Mo", 0.1939, 0.6954, 0.0659], ["S", 0.8603, 0.3613, 0.0059], ["S", 0.8608, 0.363, 0.1261], ["Mo", 0.3612, 0.0292, 0.0659], ["S", 0.0276, 0.6953, 0.0055], ["S", 0.0263, 0.6941, 0.1253], ["Mo", 0.1935, 0.1963, 0.0654], ["S", 0.8601, 0.8621, 0.006], ["S", 0.8611, 0.8618, 0.1259], ["Mo", 0.3598, 0.5284, 0.0665], ["S", 0.0261, 0.1953, 0.0058], ["S", 0.0277, 0.1959, 0.1263], ["Mo", 0.5274, 0.8631, 0.067], ["S", 0.1941, 0.5288, 0.006], ["S", 0.1933, 0.5288, 0.1265], ["Mo", 0.5267, 0.3622, 0.0658], ["S", 0.1943, 0.029, 0.0057], ["S", 0.1943, 0.0302, 0.125], ["Mo", 0.6946, 0.6953, 0.0664], ["S", 0.3605, 0.3632, 0.0057], ["S", 0.3592, 0.3612, 0.1259], ["Mo", 0.8606, 0.0288, 0.0663], ["S", 0.5276, 0.6964, 0.0078], ["S", 0.5275, 0.6951, 0.1268], ["Mo", 0.694, 0.1957, 0.0663], ["S", 0.3616, 0.8624, 0.0062], ["S", 0.3596, 0.8624, 0.1265], ["Mo", 0.8604, 0.5284, 0.0654], ["S", 0.5278, 0.1958, 0.006], ["S", 0.5271, 0.1961, 0.1262], ["Mo", 0.027, 0.8616, 0.0656], ["S", 0.6934, 0.529, 0.0057], ["S", 0.6942, 0.5277, 0.1258], ["Mo", 0.0272, 0.3622, 0.0661], ["S", 0.6935, 0.0286, 0.0066], ["S", 0.6948, 0.0298, 0.1269], ["O", 0.4056, 0.2019, 0.321], ["O", 0.4022, 0.2265, 0.542], ["O", 0.7394, 0.4081, 0.29], ["O", 0.7607, 0.6244, 0.3764], ["O", 0.9594, 0.9268, 0.6323], ["O", 0.0749, 0.1523, 0.4727], ["Ta", 0.1659, 0.4159, 0.7635], ["N", 0.7322, 0.3727, 0.8185], ["O", 0.1285, 0.3894, 0.6877], ["O", 0.6705, 0.1639, 0.4845], ["O", 0.5408, 0.7094, 0.7812], ["O", 0.4923, 0.7387, 0.5174], ["N", 0.8565, 0.4711, 0.5152], ["Ta", 0.4652, 0.7618, 0.7209], ["O", 0.1661, 0.6922, 0.5008], ["O", 0.469, 0.6465, 0.6672], ["O", 0.934, 0.2478, 0.2619], ["O", 0.8378, 0.8795, 0.3255], ["Ta", 0.9032, 0.5668, 0.3604], ["O", 0.4084, 0.799, 0.3041], ["O", 0.658, 0.6616, 0.5665], ["O", 0.287, 0.6077, 0.7433], ["Ta", 0.6907, 0.3417, 0.4699], ["O", 0.2006, 0.2872, 0.2775], ["Ta", 0.8511, 0.4451, 0.7581], ["O", 0.9656, 0.3536, 0.5865], ["O", 0.9176, 0.9894, 0.2405], ["Ta", 0.5371, 0.9257, 0.3555], ["Ta", 0.6442, 0.3378, 0.6583], ["O", 0.3461, 0.4374, 0.4758], ["Ta", 0.4308, 0.0074, 0.6326], ["O", 0.9937, 0.7045, 0.5814], ["Ta", 0.3849, 0.347, 0.2915], ["Ta", 0.3388, 0.2662, 0.597], ["O", 0.2836, 0.07, 0.6288], ["Ta", 0.5692, 0.5634, 0.632], ["Ta", 0.3682, 0.1464, 0.3928], ["Ta", 0.1774, 0.3269, 0.4401], ["Ta", 0.9395, 0.9606, 0.4932], ["O", 0.4785, 0.0487, 0.3741], ["O", 0.6061, 0.663, 0.4464], ["O", 0.3854, 0.8761, 0.6911], ["Ta", 0.0667, 0.8343, 0.7395], ["O", 0.2679, 0.8685, 0.5884], ["Ta", 0.0773, 0.3669, 0.3099], ["N", 0.4735, 0.3636, 0.6553], ["Ta", 0.2355, 0.7944, 0.4362], ["O", 0.8124, 0.35, 0.6933], ["O", 0.2194, 0.037, 0.7359], ["O", 0.2574, 0.472, 0.8308], ["N", 0.3423, 0.7384, 0.3977], ["O", 0.6852, 0.0286, 0.307], ["O", 0.0494, 0.6723, 0.4062], ["Ta", 0.8288, 0.9064, 0.6866], ["O", 0.2561, 0.2299, 0.396], ["Ta", 0.3448, 0.7691, 0.5485], ["O", 0.6581, 0.8994, 0.7053], ["O", 0.5015, 0.9082, 0.5929], ["O", 0.5639, 0.4794, 0.8523], ["O", 0.7421, 0.6669, 0.2364], ["O", 0.2265, 0.5863, 0.5714], ["O", 0.6548, 0.419, 0.7341], ["O", 0.505, 0.2659, 0.4373], ["O", 0.0956, 0.8037, 0.6743], ["O", 0.9903, 0.1835, 0.3488], ["O", 0.5685, 0.7457, 0.3489], ["O", 0.1449, 0.229, 0.6009], ["O", 0.126, 0.2286, 0.7668], ["O", 0.9358, 0.6392, 0.7592], ["O", 0.8942, 0.9058, 0.4234], ["O", 0.0552, 0.8498, 0.2208], ["O", 0.4906, 0.675, 0.8886], ["Ta", 0.0433, 0.4888, 0.5291], ["O", 0.435, 0.4915, 0.3361], ["O", 0.5057, 0.4267, 0.2353], ["N", 0.069, 0.3973, 0.4761], ["O", 0.7838, 0.4053, 0.409], ["N", 0.7885, 0.9791, 0.5171], ["Ta", 0.8971, 0.8051, 0.2635], ["O", 0.4041, 0.8993, 0.4878], ["Ta", 0.3605, 0.6274, 0.3406], ["O", 0.196, 0.4401, 0.3764], ["O", 0.9971, 0.41, 0.7792], ["O", 0.4159, 0.4699, 0.5769], ["Ta", 0.6278, 0.9678, 0.4854], ["O", 0.0901, 0.9762, 0.5412], ["O", 0.2364, 0.9646, 0.4203], ["Ta", 0.5453, 0.3591, 0.7959], ["O", 0.4934, 0.1305, 0.7], ["O", 0.6306, 0.4741, 0.5033], ["Ta", 0.8695, 0.0677, 0.2955], ["O", 0.8878, 0.1045, 0.6649], ["Ta", 0.7277, 0.7712, 0.3905], ["O", 0.5862, 0.1836, 0.6108], ["O", 0.8698, 0.7586, 0.5053], ["O", 0.2137, 0.8362, 0.779], ["O", 0.975, 0.4544, 0.3322], ["O", 0.2316, 0.5389, 0.2849], ["Ta", 0.098, 0.8957, 0.6027], ["N", 0.7266, 0.5019, 0.6181], ["Ta", 0.3749, 0.0153, 0.7556], ["N", 0.6511, 0.9326, 0.4174], ["O", 0.4192, 0.4192, 0.7727], ["O", 0.4372, 0.1605, 0.8054], ["Ta", 0.8117, 0.6031, 0.5499], ["O", 0.9293, 0.8998, 0.7435], ["Ta", 0.023, 0.2702, 0.6357], ["Ta", 0.5192, 0.5724, 0.5071], ["O", 0.4871, 0.9223, 0.7795], ["O", 0.958, 0.7045, 0.309], ["Ta", 0.4552, 0.5657, 0.8294], ["O", 0.7271, 0.7152, 0.6702], ["H", 0.5898, 0.5234, 0.2332], ["H", 0.1176, 0.9412, 0.2067], ["H", 0.7734, 0.345, 0.2806], ["H", 0.7192, 0.4388, 0.2577], ["H", 0.5076, 0.6883, 0.9252], ["H", 0.7704, 0.381, 0.8547], ["H", 0.1663, 0.1715, 0.756], ["H", 0.5129, 0.9104, 0.8137]]}, "definitions": "The barrier for holes is the channel's valence edge less the insulator's, and that for electrons is the insulator's conduction edge less the channel's. By our own rule, the glass's valence edge passes over one filled level for every 20 anions, which in oxides usually puts it 0.2 to 0.7 eV under the highest, and with nitrogen can put it further. Its conduction edge passes over up to as many empty levels that are spread over fewer than ten atoms.", "run_times": ["r²SCAN and HSE06 on the channel in our DFT code, 2 runs (3 to 12 atoms): 8 to 30 s each on 16 vCPUs (AMD EPYC, Intel Xeon).", "melt, quench and vibrations of the glass with PET-MAD, 6 runs (98 atoms): 808 to 2,066 s each on 4 vCPUs (AMD EPYC, Intel Xeon).", "r²SCAN relaxation of the glass in our DFT code, 6 runs (98 atoms): 106 to 384 s each on 16 vCPUs (AMD EPYC).", "levels of the glass in our DFT code, once with HSE06 and twice with dielectric-dependent PBE0, 6 runs (98 atoms): 179 to 394 s each on 16 vCPUs (AMD EPYC).", "melt and quench of the film with PET-MAD, 16 runs (120 atoms): 1,098 to 4,220 s each on 4 vCPUs (AMD EPYC, Intel Xeon).", "relaxation of the sheet on the film with PET-MAD and D3, 16 runs (156 atoms): 363 to 611 s each on 4 vCPUs (AMD EPYC, Intel Xeon).", "r²SCAN+rVV10 relaxation of the stack in our DFT code, 16 runs (156 atoms): 63 to 130 s each on 16 vCPUs (AMD EPYC, Intel Xeon)."]}